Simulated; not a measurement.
{"material": "amorphous Ga₀.₉Sc₀.₁O₀.₉₁N₀.₃₉ on 4H-SiC", "family": "amorphous insulators on GaN and silicon carbide", "design": {"channel": "4H-SiC", "host": "Ga", "guest": "Sc", "share": 0.1, "nitrogen": 0.3}, "what": "one periodic stack of amorphous Ga₀.₉Sc₀.₁O₀.₉₁N₀.₃₉ and 4H-SiC(0001), with two interfaces", "formula": "Ga46Sc5C120H24N23O54Si120", "method": "Quenched from the melt with the learned potential PET-MAD, and partly relaxed in r²SCAN with the channel's inner planes held. The barriers use this stack's line-up, HSE06 edges for the channel, and dielectric-dependent PBE0 edges for the vibrating glass. The channel is two mirrored halves, whose backs are capped with hydrogen and face each other across a gap.", "check_against_measurements": {"summary": "Barriers for holes were compared with 18 photoemission values from three groups, mostly of simple oxides on GaN. A change of insulator within one group's values was 0.63 eV off, against 1.03 eV for predicting no change, but among the metal oxides alone it was hardly better than predicting no change. Barriers for electrons failed the same check (1.6 eV off, no better than no change), and oxynitrides, the interface's own dipole and the other properties are unchecked.", "properties": {"barrier for holes": {"bar": "missed, with an error in a change of 0.63 eV, where 0.5 was allowed and predicting no change gives 1.03", "least_change_taken_as_resolved": "0.65 eV"}}, "failed": {"barrier for electrons": "an error in a change of 1.63 eV, against a bar of 0.50 and 1.60 for predicting no change"}}, "known_limit": "Against 12 measured cases on GaN and SiC, ten of this method's conduction edges were within about 0.8 eV, as often high as low. MgO's was about 3 eV too low, and that of an oxide of Al and Ti 1.5 eV too high. So a change in the barrier for electrons between insulators was no better than predicting none.", "caveats": ["By our own rule, a cell is partly crystallised if its cations' strongest Bragg peak is over half a perfect crystal's. Glassy ones have 0.15 to 0.4 of it, and some lie between.", "The hybrid's gaps of these glasses can miss those of real films by about 2 eV either way. Silica's is 9.9 eV against a measured 8.9 (Afanas'ev and Stesmans, 2000), and MgO's barriers on GaN are 2.3 eV for holes and 0.1 for electrons, against a measured 1.2 and 2.8 (Supardan and colleagues, 2019)."], "quench_ps": 13.8, "partly_crystallised": false, "strongest_bragg_peak_of_the_cations": 0.302, "barriers_ev": {"electrons": -1.226, "holes": 1.67}, "r2scan_gap_at_one_k_point_ev": 1.68, "largest_force_left_ev_angstrom": 0.032, "structure_from_learned_potential": {"lattice_angstrom": [[9.228, 5.328, 0.0], [-9.228, 5.328, 0.0], [0.0, 0.0, 45.595]], "sites_fractional": [["Si", 0.0035, 0.5023, 0.6021], ["Si", 0.1701, 0.8349, 0.6016], ["Si", 0.0014, 0.9998, 0.6006], ["Si", 0.1687, 0.3363, 0.6021], ["Si", 0.3378, 0.6695, 0.6013], ["Si", 0.3301, 0.1677, 0.599], ["Si", 0.505, 0.5042, 0.6018], ["Si", 0.6715, 0.837, 0.601], ["Si", 0.5027, 0.004, 0.6008], ["Si", 0.6666, 0.3332, 0.6002], ["Si", 0.8361, 0.6677, 0.6004], ["Si", 0.8338, 0.1661, 0.603], ["C", 0.1702, 0.6685, 0.5876], ["C", 0.3348, 0.0019, 0.5867], ["C", 0.1645, 0.1676, 0.5869], ["C", 0.3373, 0.5022, 0.5879], ["C", 0.5045, 0.8368, 0.5875], ["C", 0.5003, 0.3356, 0.5872], ["C", 0.67, 0.6697, 0.5872], ["C", 0.8359, 0.0016, 0.5874], ["C", 0.6697, 0.1691, 0.5872], ["C", 0.8344, 0.5006, 0.5877], ["C", 0.0024, 0.8334, 0.5873], ["C", 0.0003, 0.3337, 0.5884], ["Si", 0.1673, 0.6669, 0.5462], ["Si", 0.3335, 0.9999, 0.5457], ["Si", 0.1658, 0.1668, 0.5457], ["Si", 0.334, 0.5003, 0.5463], ["Si", 0.5009, 0.8339, 0.546], ["Si", 0.5, 0.334, 0.5458], ["Si", 0.667, 0.6673, 0.5459], ["Si", 0.8336, 0.0004, 0.546], ["Si", 0.6674, 0.1671, 0.546], ["Si", 0.8336, 0.5, 0.546], ["Si", 0.0004, 0.8332, 0.5459], ["Si", 0.9997, 0.3332, 0.5467], ["C", 0.1667, 0.5, 0.5321], ["C", 0.3333, 0.8333, 0.5321], ["C", 0.1667, 1.0, 0.5321], ["C", 0.3333, 0.3333, 0.5321], ["C", 0.5, 0.6667, 0.5321], ["C", 0.5, 0.1667, 0.5321], ["C", 0.6667, 0.5, 0.5321], ["C", 0.8333, 0.8333, 0.5321], ["C", 0.6667, 1.0, 0.5321], ["C", 0.8333, 0.3333, 0.5321], ["C", 0.0, 0.6667, 0.5321], ["C", 0.0, 0.1667, 0.5321], ["Si", 0.1667, 0.5, 0.4906], ["Si", 0.3333, 0.8333, 0.4906], ["Si", 0.1667, 1.0, 0.4906], ["Si", 0.3333, 0.3333, 0.4906], ["Si", 0.5, 0.6667, 0.4906], ["Si", 0.5, 0.1667, 0.4906], ["Si", 0.6667, 0.5, 0.4906], ["Si", 0.8333, 0.8333, 0.4906], ["Si", 0.6667, 1.0, 0.4906], ["Si", 0.8333, 0.3333, 0.4906], ["Si", 0.0, 0.6667, 0.4906], ["Si", 0.0, 0.1667, 0.4906], ["C", 0.1667, 0.6667, 0.4768], ["C", 0.3333, 0.0, 0.4768], ["C", 0.1667, 0.1667, 0.4768], ["C", 0.3333, 0.5, 0.4768], ["C", 0.5, 0.8333, 0.4768], ["C", 0.5, 0.3333, 0.4768], ["C", 0.6667, 0.6667, 0.4768], ["C", 0.8333, 0.0, 0.4768], ["C", 0.6667, 0.1667, 0.4768], ["C", 0.8333, 0.5, 0.4768], ["C", 0.0, 0.8333, 0.4768], ["C", 0.0, 0.3333, 0.4768], ["Si", 0.1667, 0.6667, 0.4354], ["Si", 0.3333, 0.0, 0.4354], ["Si", 0.1667, 0.1667, 0.4354], ["Si", 0.3333, 0.5, 0.4354], ["Si", 0.5, 0.8333, 0.4354], ["Si", 0.5, 0.3333, 0.4354], ["Si", 0.6667, 0.6667, 0.4354], ["Si", 0.8333, 0.0, 0.4354], ["Si", 0.6667, 0.1667, 0.4354], ["Si", 0.8333, 0.5, 0.4354], ["Si", 0.0, 0.8333, 0.4354], ["Si", 0.0, 0.3333, 0.4354], ["C", 1.0, 0.5, 0.4217], ["C", 0.1667, 0.8333, 0.4217], ["C", 0.0, 0.0, 0.4217], ["C", 0.1667, 0.3333, 0.4217], ["C", 0.3333, 0.6667, 0.4217], ["C", 0.3333, 0.1667, 0.4217], ["C", 0.5, 0.5, 0.4217], ["C", 0.6667, 0.8333, 0.4217], ["C", 0.5, 1.0, 0.4217], ["C", 0.6667, 0.3333, 0.4217], ["C", 0.8333, 0.6667, 0.4217], ["C", 0.8333, 0.1667, 0.4217], ["Si", 1.0, 0.5, 0.3801], ["Si", 0.1667, 0.8333, 0.3801], ["Si", 0.0, 0.0, 0.3801], ["Si", 0.1667, 0.3333, 0.3801], ["Si", 0.3333, 0.6667, 0.3801], ["Si", 0.3333, 0.1667, 0.3801], ["Si", 0.5, 0.5, 0.3801], ["Si", 0.6667, 0.8333, 0.3801], ["Si", 0.5, 1.0, 0.3801], ["Si", 0.6667, 0.3333, 0.3801], ["Si", 0.8333, 0.6667, 0.3801], ["Si", 0.8333, 0.1667, 0.3801], ["C", 0.1667, 0.6667, 0.3663], ["C", 0.3333, 0.0, 0.3663], ["C", 0.1667, 0.1667, 0.3663], ["C", 0.3333, 0.5, 0.3663], ["C", 0.5, 0.8333, 0.3663], ["C", 0.5, 0.3333, 0.3663], ["C", 0.6667, 0.6667, 0.3663], ["C", 0.8333, 0.0, 0.3663], ["C", 0.6667, 0.1667, 0.3663], ["C", 0.8333, 0.5, 0.3663], ["C", 0.0, 0.8333, 0.3663], ["C", 0.0, 0.3333, 0.3663], ["H", 0.1667, 0.6667, 0.3428], ["H", 0.3333, 0.0, 0.3428], ["H", 0.1667, 0.1667, 0.3428], ["H", 0.3333, 0.5, 0.3428], ["H", 0.5, 0.8333, 0.3428], ["H", 0.5, 0.3333, 0.3428], ["H", 0.6667, 0.6667, 0.3428], ["H", 0.8333, 0.0, 0.3428], ["H", 0.6667, 0.1667, 0.3428], ["H", 0.8333, 0.5, 0.3428], ["H", 0.0, 0.8333, 0.3428], ["H", 0.0, 0.3333, 0.3428], ["Si", 0.0019, 0.5024, 0.0027], ["Si", 0.1682, 0.8392, 0.999], ["Si", 0.9994, 0.0045, 0.999], ["Si", 0.1703, 0.3379, 0.0008], ["Si", 0.3345, 0.6726, 0.999], ["Si", 0.3334, 0.1684, 0.9996], ["Si", 0.4975, 0.5012, 0.9997], ["Si", 0.6682, 0.8361, 0.9982], ["Si", 0.5027, 0.0045, 0.0], ["Si", 0.6648, 0.3379, 0.9976], ["Si", 0.8355, 0.6695, 0.0012], ["Si", 0.8353, 0.1706, 0.9999], ["C", 0.1684, 0.6719, 0.0139], ["C", 0.3352, 0.0039, 0.0133], ["C", 0.1678, 0.1694, 0.0136], ["C", 0.3343, 0.5048, 0.0135], ["C", 0.5025, 0.8372, 0.0134], ["C", 0.4991, 0.3354, 0.0133], ["C", 0.666, 0.6676, 0.013], ["C", 0.8332, 0.0029, 0.0134], ["C", 0.6688, 0.1728, 0.0128], ["C", 0.8321, 0.5008, 0.0141], ["C", 0.0008, 0.8382, 0.0138], ["C", 0.0025, 0.3349, 0.0144], ["Si", 0.1674, 0.6682, 0.0552], ["Si", 0.3334, 0.0006, 0.0549], ["Si", 0.1668, 0.1667, 0.055], ["Si", 0.3337, 0.501, 0.0551], ["Si", 0.5007, 0.834, 0.0548], ["Si", 0.5, 0.3336, 0.0549], ["Si", 0.6663, 0.6669, 0.0549], ["Si", 0.8331, 0.0002, 0.0548], ["Si", 0.6671, 0.1679, 0.0547], ["Si", 0.8324, 0.4998, 0.0553], ["Si", 0.0002, 0.8344, 0.055], ["Si", 0.0005, 0.3331, 0.0556], ["C", 0.1667, 0.5, 0.0689], ["C", 0.3333, 0.8333, 0.0689], ["C", 0.1667, 1.0, 0.0689], ["C", 0.3333, 0.3333, 0.0689], ["C", 0.5, 0.6667, 0.0689], ["C", 0.5, 0.1667, 0.0689], ["C", 0.6667, 0.5, 0.0689], ["C", 0.8333, 0.8333, 0.0689], ["C", 0.6667, 1.0, 0.0689], ["C", 0.8333, 0.3333, 0.0689], ["C", 0.0, 0.6667, 0.0689], ["C", 0.0, 0.1667, 0.0689], ["Si", 0.1667, 0.5, 0.1104], ["Si", 0.3333, 0.8333, 0.1104], ["Si", 0.1667, 1.0, 0.1104], ["Si", 0.3333, 0.3333, 0.1104], ["Si", 0.5, 0.6667, 0.1104], ["Si", 0.5, 0.1667, 0.1104], ["Si", 0.6667, 0.5, 0.1104], ["Si", 0.8333, 0.8333, 0.1104], ["Si", 0.6667, 1.0, 0.1104], ["Si", 0.8333, 0.3333, 0.1104], ["Si", 0.0, 0.6667, 0.1104], ["Si", 0.0, 0.1667, 0.1104], ["C", 0.1667, 0.6667, 0.1243], ["C", 0.3333, 0.0, 0.1243], ["C", 0.1667, 0.1667, 0.1243], ["C", 0.3333, 0.5, 0.1243], ["C", 0.5, 0.8333, 0.1243], ["C", 0.5, 0.3333, 0.1243], ["C", 0.6667, 0.6667, 0.1243], ["C", 0.8333, 0.0, 0.1243], ["C", 0.6667, 0.1667, 0.1243], ["C", 0.8333, 0.5, 0.1243], ["C", 0.0, 0.8333, 0.1243], ["C", 0.0, 0.3333, 0.1243], ["Si", 0.1667, 0.6667, 0.1657], ["Si", 0.3333, 0.0, 0.1657], ["Si", 0.1667, 0.1667, 0.1657], ["Si", 0.3333, 0.5, 0.1657], ["Si", 0.5, 0.8333, 0.1657], ["Si", 0.5, 0.3333, 0.1657], ["Si", 0.6667, 0.6667, 0.1657], ["Si", 0.8333, 0.0, 0.1657], ["Si", 0.6667, 0.1667, 0.1657], ["Si", 0.8333, 0.5, 0.1657], ["Si", 0.0, 0.8333, 0.1657], ["Si", 0.0, 0.3333, 0.1657], ["C", 1.0, 0.5, 0.1794], ["C", 0.1667, 0.8333, 0.1794], ["C", 0.0, 0.0, 0.1794], ["C", 0.1667, 0.3333, 0.1794], ["C", 0.3333, 0.6667, 0.1794], ["C", 0.3333, 0.1667, 0.1794], ["C", 0.5, 0.5, 0.1794], ["C", 0.6667, 0.8333, 0.1794], ["C", 0.5, 1.0, 0.1794], ["C", 0.6667, 0.3333, 0.1794], ["C", 0.8333, 0.6667, 0.1794], ["C", 0.8333, 0.1667, 0.1794], ["Si", 1.0, 0.5, 0.2209], ["Si", 0.1667, 0.8333, 0.2209], ["Si", 0.0, 0.0, 0.2209], ["Si", 0.1667, 0.3333, 0.2209], ["Si", 0.3333, 0.6667, 0.2209], ["Si", 0.3333, 0.1667, 0.2209], ["Si", 0.5, 0.5, 0.2209], ["Si", 0.6667, 0.8333, 0.2209], ["Si", 0.5, 1.0, 0.2209], ["Si", 0.6667, 0.3333, 0.2209], ["Si", 0.8333, 0.6667, 0.2209], ["Si", 0.8333, 0.1667, 0.2209], ["C", 0.1667, 0.6667, 0.2347], ["C", 0.3333, 0.0, 0.2347], ["C", 0.1667, 0.1667, 0.2347], ["C", 0.3333, 0.5, 0.2347], ["C", 0.5, 0.8333, 0.2347], ["C", 0.5, 0.3333, 0.2347], ["C", 0.6667, 0.6667, 0.2347], ["C", 0.8333, 0.0, 0.2347], ["C", 0.6667, 0.1667, 0.2347], ["C", 0.8333, 0.5, 0.2347], ["C", 0.0, 0.8333, 0.2347], ["C", 0.0, 0.3333, 0.2347], ["H", 0.1667, 0.6667, 0.2582], ["H", 0.3333, 0.0, 0.2582], ["H", 0.1667, 0.1667, 0.2582], ["H", 0.3333, 0.5, 0.2582], ["H", 0.5, 0.8333, 0.2582], ["H", 0.5, 0.3333, 0.2582], ["H", 0.6667, 0.6667, 0.2582], ["H", 0.8333, 0.0, 0.2582], ["H", 0.6667, 0.1667, 0.2582], ["H", 0.8333, 0.5, 0.2582], ["H", 0.0, 0.8333, 0.2582], ["H", 0.0, 0.3333, 0.2582], ["Ga", 0.5015, 0.6687, 0.6615], ["O", 0.5023, 0.834, 0.6813], ["Ga", 0.2023, 0.3553, 0.6759], ["O", 0.3419, 0.683, 0.9636], ["N", 0.9156, 0.1258, 0.8674], ["O", 0.8318, 0.6667, 0.6373], ["O", 0.1954, 0.3883, 0.7977], ["O", 0.397, 0.8827, 0.7339], ["N", 0.8256, 0.4695, 0.6889], ["Ga", 0.1851, 0.3513, 0.7467], ["O", 0.9987, 0.8983, 0.6888], ["O", 0.8462, 0.6575, 0.8048], ["O", 0.3583, 0.2217, 0.7959], ["Ga", 0.1433, 0.9837, 0.9381], ["O", 0.3541, 0.3491, 0.742], ["O", 0.0719, 0.0899, 0.8015], ["Ga", 0.3514, 0.572, 0.785], ["Ga", 0.6937, 0.5011, 0.6605], ["Ga", 0.4414, 0.3493, 0.8718], ["O", 0.1774, 0.3358, 0.9641], ["O", 0.8848, 0.3775, 0.7467], ["Ga", 0.8244, 0.825, 0.943], ["N", 0.5262, 0.5792, 0.797], ["O", 0.8981, 0.2324, 0.8028], ["O", 0.1172, 0.0178, 0.8596], ["O", 0.3531, 0.6808, 0.637], ["Ga", 0.0695, 0.5522, 0.7632], ["O", 0.4834, 0.4847, 0.9629], ["N", 0.9579, 0.4275, 0.8567], ["Ga", 0.5969, 0.2477, 0.8356], ["O", 0.8397, 0.6689, 0.9647], ["O", 0.9713, 0.8615, 0.9145], ["O", 0.5695, 0.7782, 0.7353], ["Sc", 0.5126, 0.3344, 0.764], ["Ga", 0.8278, 0.535, 0.7269], ["O", 0.9844, 0.3154, 0.9138], ["O", 0.5084, 0.0048, 0.9639], ["Ga", 0.5934, 0.7722, 0.807], ["O", 0.8197, 0.1469, 0.6384], ["O", 0.6202, 0.4382, 0.8495], ["Ga", 0.9658, 0.7742, 0.7722], ["O", 0.1747, 0.34, 0.6369], ["Ga", 0.011, 0.1893, 0.9429], ["O", 0.5324, 0.1993, 0.7352], ["Ga", 0.0486, 0.3983, 0.8224], ["Ga", 0.4806, 0.4498, 0.7103], ["O", 0.5363, 0.3397, 0.684], ["O", 0.0006, 0.5009, 0.967], ["N", 0.7772, 0.9112, 0.8145], ["N", 0.6615, 0.3359, 0.7976], ["Ga", 0.105, 0.1778, 0.8769], ["Ga", 0.048, 0.0305, 0.7209], ["Ga", 0.3232, 0.3183, 0.9412], ["Ga", 0.1666, 0.0264, 0.6644], ["Ga", 0.0262, 0.5272, 0.6759], ["O", 0.2968, 0.0258, 0.9103], ["Ga", 0.6332, 0.4843, 0.9393], ["N", 0.9954, 0.0114, 0.9609], ["O", 0.9236, 0.7111, 0.857], ["O", 0.0459, 0.3745, 0.6915], ["Ga", 0.3284, 0.8432, 0.6619], ["O", 0.2633, 0.5952, 0.8959], ["N", 0.331, 0.0158, 0.6819], ["Ga", 0.8509, 0.8274, 0.6604], ["N", 0.1298, 0.8644, 0.7997], ["N", 0.7093, 0.1185, 0.7003], ["O", 0.3194, 0.1671, 0.635], ["Ga", 0.7645, 0.2566, 0.7786], ["O", 0.1758, 0.8434, 0.6373], ["N", 0.0789, 0.5775, 0.8051], ["O", 0.0027, 0.5101, 0.6369], ["N", 0.1638, 0.8436, 0.9617], ["Ga", 0.5971, 0.9663, 0.731], ["Ga", 0.2389, 0.2632, 0.8193], ["Ga", 0.653, 0.5204, 0.8118], ["O", 0.681, 0.8396, 0.6384], ["O", 0.7093, 0.0713, 0.7636], ["Ga", 0.2742, 0.9983, 0.8699], ["O", 0.2065, 0.0322, 0.7425], ["Ga", 0.4689, 0.1632, 0.6553], ["N", 0.0133, 0.1802, 0.7391], ["O", 0.852, 0.1896, 0.9638], ["N", 0.2827, 0.8401, 0.8547], ["Ga", 0.7136, 0.7324, 0.7295], ["O", 0.0005, 0.9853, 0.6369], ["N", 0.3769, 0.5274, 0.6911], ["O", 0.6927, 0.2258, 0.9066], ["O", 0.3295, 0.1664, 0.9626], ["O", 0.53, 0.5238, 0.6381], ["N", 0.6676, 0.8326, 0.9605], ["Ga", 0.353, 0.6844, 0.7147], ["Sc", 0.8876, 0.0439, 0.7754], ["Ga", 0.0695, 0.5024, 0.8932], ["N", 0.6573, 0.3389, 0.9594], ["Ga", 0.8283, 0.2338, 0.8796], ["O", 0.1578, 0.1909, 0.917], ["Ga", 0.2106, 0.0458, 0.7832], ["O", 0.6968, 0.695, 0.6851], ["N", 0.9512, 0.5643, 0.9132], ["Ga", 0.6584, 0.0155, 0.6606], ["Ga", 0.8844, 0.6806, 0.8962], ["O", 0.2042, 0.6838, 0.6885], ["N", 0.5016, 0.0113, 0.6385], ["Sc", 0.97, 0.8885, 0.8311], ["O", 0.4053, 0.7527, 0.8029], ["Ga", 0.2399, 0.7754, 0.8161], ["Ga", 0.0305, 0.6684, 0.9475], ["Sc", 0.839, 0.3514, 0.9384], ["Ga", 0.3523, 0.0216, 0.722], ["N", 0.2397, 0.5529, 0.7491], ["Ga", 0.5037, 0.8323, 0.9462], ["O", 0.486, 0.9041, 0.9108], ["O", 0.4326, 0.1739, 0.8582], ["Ga", 0.9045, 0.2393, 0.716], ["O", 0.6803, 0.1411, 0.8468], ["N", 0.8889, 0.8729, 0.7492], ["O", 0.4692, 0.3531, 0.9128], ["O", 0.6498, 0.3318, 0.6365], ["N", 0.6529, 0.5293, 0.7372], ["O", 0.7114, 0.6405, 0.9144], ["Ga", 0.9387, 0.5764, 0.8339], ["Sc", 0.5009, 0.1224, 0.9286], ["Ga", 0.6616, 0.2739, 0.7023], ["Ga", 0.3506, 0.7804, 0.8854], ["Ga", 0.8049, 0.0766, 0.8342], ["O", 0.1702, 0.1761, 0.6889], ["O", 0.9989, 0.6621, 0.7453], ["N", 0.2681, 0.3316, 0.8572]]}, "structure_after_r2scan": {"lattice_angstrom": [[9.228, 5.328, 0.0], [-9.228, 5.328, 0.0], [0.0, 0.0, 45.595]], "sites_fractional": [["Si", 0.0012, 0.4984, 0.6022], ["Si", 0.1676, 0.8317, 0.6016], ["Si", 0.9991, 0.9961, 0.6008], ["Si", 0.1665, 0.3328, 0.6019], ["Si", 0.3356, 0.6658, 0.6014], ["Si", 0.3283, 0.1644, 0.5993], ["Si", 0.5031, 0.5007, 0.6018], ["Si", 0.6698, 0.8339, 0.601], ["Si", 0.5005, 0.9999, 0.6007], ["Si", 0.6645, 0.3291, 0.5999], ["Si", 0.834, 0.6635, 0.6004], ["Si", 0.8323, 0.1635, 0.6028], ["C", 0.1682, 0.6655, 0.588], ["C", 0.333, 0.9989, 0.5869], ["C", 0.1631, 0.1646, 0.5872], ["C", 0.3355, 0.4992, 0.5881], ["C", 0.5025, 0.8331, 0.5876], ["C", 0.4984, 0.3325, 0.5873], ["C", 0.6685, 0.6669, 0.5875], ["C", 0.8344, 0.9989, 0.5876], ["C", 0.6676, 0.1653, 0.5872], ["C", 0.8329, 0.4973, 0.5877], ["C", 0.0003, 0.8302, 0.5875], ["C", 0.9989, 0.3311, 0.5883], ["Si", 0.167, 0.6664, 0.5463], ["Si", 0.3333, 0.9995, 0.5457], ["Si", 0.1654, 0.1662, 0.5458], ["Si", 0.3338, 0.4998, 0.5463], ["Si", 0.5007, 0.8334, 0.546], ["Si", 0.4994, 0.3334, 0.5458], ["Si", 0.6668, 0.6669, 0.5459], ["Si", 0.8335, 1.0, 0.546], ["Si", 0.6671, 0.1665, 0.5459], ["Si", 0.8334, 0.4994, 0.546], ["Si", 0.0001, 0.8326, 0.5459], ["Si", 0.9994, 0.3326, 0.5466], ["C", 0.1667, 0.5, 0.5321], ["C", 0.3333, 0.8333, 0.5321], ["C", 0.1667, 1.0, 0.5321], ["C", 0.3333, 0.3333, 0.5321], ["C", 0.5, 0.6667, 0.5321], ["C", 0.5, 0.1667, 0.5321], ["C", 0.6667, 0.5, 0.5321], ["C", 0.8333, 0.8333, 0.5321], ["C", 0.6667, 1.0, 0.5321], ["C", 0.8333, 0.3333, 0.5321], ["C", 0.0, 0.6667, 0.5321], ["C", 0.0, 0.1667, 0.5321], ["Si", 0.1667, 0.5, 0.4906], ["Si", 0.3333, 0.8333, 0.4906], ["Si", 0.1667, 1.0, 0.4906], ["Si", 0.3333, 0.3333, 0.4906], ["Si", 0.5, 0.6667, 0.4906], ["Si", 0.5, 0.1667, 0.4906], ["Si", 0.6667, 0.5, 0.4906], ["Si", 0.8333, 0.8333, 0.4906], ["Si", 0.6667, 1.0, 0.4906], ["Si", 0.8333, 0.3333, 0.4906], ["Si", 0.0, 0.6667, 0.4906], ["Si", 0.0, 0.1667, 0.4906], ["C", 0.1667, 0.6667, 0.4768], ["C", 0.3333, 0.0, 0.4768], ["C", 0.1667, 0.1667, 0.4768], ["C", 0.3333, 0.5, 0.4768], ["C", 0.5, 0.8333, 0.4768], ["C", 0.5, 0.3333, 0.4768], ["C", 0.6667, 0.6667, 0.4768], ["C", 0.8333, 0.0, 0.4768], ["C", 0.6667, 0.1667, 0.4768], ["C", 0.8333, 0.5, 0.4768], ["C", 0.0, 0.8333, 0.4768], ["C", 0.0, 0.3333, 0.4768], ["Si", 0.1667, 0.6667, 0.4354], ["Si", 0.3333, 0.0, 0.4354], ["Si", 0.1667, 0.1667, 0.4354], ["Si", 0.3333, 0.5, 0.4354], ["Si", 0.5, 0.8333, 0.4354], ["Si", 0.5, 0.3333, 0.4354], ["Si", 0.6667, 0.6667, 0.4354], ["Si", 0.8333, 0.0, 0.4354], ["Si", 0.6667, 0.1667, 0.4354], ["Si", 0.8333, 0.5, 0.4354], ["Si", 0.0, 0.8333, 0.4354], ["Si", 0.0, 0.3333, 0.4354], ["C", 1.0, 0.5, 0.4217], ["C", 0.1667, 0.8333, 0.4217], ["C", 0.0, 0.0, 0.4217], ["C", 0.1667, 0.3333, 0.4217], ["C", 0.3333, 0.6667, 0.4217], ["C", 0.3333, 0.1667, 0.4217], ["C", 0.5, 0.5, 0.4217], ["C", 0.6667, 0.8333, 0.4217], ["C", 0.5, 1.0, 0.4217], ["C", 0.6667, 0.3333, 0.4217], ["C", 0.8333, 0.6667, 0.4217], ["C", 0.8333, 0.1667, 0.4217], ["Si", 1.0, 0.5, 0.3801], ["Si", 0.1667, 0.8333, 0.3801], ["Si", 0.0, 0.0, 0.3801], ["Si", 0.1667, 0.3333, 0.3801], ["Si", 0.3333, 0.6667, 0.3801], ["Si", 0.3333, 0.1667, 0.3801], ["Si", 0.5, 0.5, 0.3801], ["Si", 0.6667, 0.8333, 0.3801], ["Si", 0.5, 1.0, 0.3801], ["Si", 0.6667, 0.3333, 0.3801], ["Si", 0.8333, 0.6667, 0.3801], ["Si", 0.8333, 0.1667, 0.3801], ["C", 0.1667, 0.6667, 0.3663], ["C", 0.3333, 0.0, 0.3663], ["C", 0.1667, 0.1667, 0.3663], ["C", 0.3333, 0.5, 0.3663], ["C", 0.5, 0.8333, 0.3663], ["C", 0.5, 0.3333, 0.3663], ["C", 0.6667, 0.6667, 0.3663], ["C", 0.8333, 0.0, 0.3663], ["C", 0.6667, 0.1667, 0.3663], ["C", 0.8333, 0.5, 0.3663], ["C", 0.0, 0.8333, 0.3663], ["C", 0.0, 0.3333, 0.3663], ["H", 0.1667, 0.6667, 0.3428], ["H", 0.3333, 0.0, 0.3428], ["H", 0.1667, 0.1667, 0.3428], ["H", 0.3333, 0.5, 0.3428], ["H", 0.5, 0.8333, 0.3428], ["H", 0.5, 0.3333, 0.3428], ["H", 0.6667, 0.6667, 0.3428], ["H", 0.8333, 0.0, 0.3428], ["H", 0.6667, 0.1667, 0.3428], ["H", 0.8333, 0.5, 0.3428], ["H", 0.0, 0.8333, 0.3428], ["H", 0.0, 0.3333, 0.3428], ["Si", 0.0012, 0.5, 0.003], ["Si", 0.1639, 0.8356, 0.9994], ["Si", 0.998, 0.0017, 0.9995], ["Si", 0.1685, 0.3346, 0.0007], ["Si", 0.33, 0.6701, 0.9991], ["Si", 0.3329, 0.1657, 0.0], ["Si", 0.497, 0.499, 0.9996], ["Si", 0.666, 0.8326, 0.9982], ["Si", 0.5003, 0.0023, 0.9992], ["Si", 0.665, 0.3345, 0.9981], ["Si", 0.8315, 0.6662, 0.0008], ["Si", 0.8347, 0.1687, 1.0], ["C", 0.1668, 0.6697, 0.0143], ["C", 0.3338, 0.0011, 0.0134], ["C", 0.1671, 0.1671, 0.0137], ["C", 0.3331, 0.5036, 0.0128], ["C", 0.4995, 0.8344, 0.0125], ["C", 0.4988, 0.3337, 0.0133], ["C", 0.6637, 0.6656, 0.0135], ["C", 0.8312, 0.0004, 0.0133], ["C", 0.6669, 0.1688, 0.0126], ["C", 0.8319, 0.4993, 0.0138], ["C", 0.9977, 0.8351, 0.0138], ["C", 0.0014, 0.3325, 0.0147], ["Si", 0.1672, 0.6678, 0.0554], ["Si", 0.3335, 0.0002, 0.0549], ["Si", 0.1666, 0.1663, 0.0551], ["Si", 0.3335, 0.5009, 0.0549], ["Si", 0.5001, 0.8335, 0.0546], ["Si", 0.5001, 0.3333, 0.0549], ["Si", 0.6658, 0.6664, 0.055], ["Si", 0.8327, 0.9997, 0.0548], ["Si", 0.6666, 0.1671, 0.0546], ["Si", 0.8324, 0.4996, 0.0552], ["Si", 0.9995, 0.8338, 0.055], ["Si", 0.0003, 0.3325, 0.0557], ["C", 0.1667, 0.5, 0.0689], ["C", 0.3333, 0.8333, 0.0689], ["C", 0.1667, 1.0, 0.0689], ["C", 0.3333, 0.3333, 0.0689], ["C", 0.5, 0.6667, 0.0689], ["C", 0.5, 0.1667, 0.0689], ["C", 0.6667, 0.5, 0.0689], ["C", 0.8333, 0.8333, 0.0689], ["C", 0.6667, 1.0, 0.0689], ["C", 0.8333, 0.3333, 0.0689], ["C", 0.0, 0.6667, 0.0689], ["C", 0.0, 0.1667, 0.0689], ["Si", 0.1667, 0.5, 0.1104], ["Si", 0.3333, 0.8333, 0.1104], ["Si", 0.1667, 1.0, 0.1104], ["Si", 0.3333, 0.3333, 0.1104], ["Si", 0.5, 0.6667, 0.1104], ["Si", 0.5, 0.1667, 0.1104], ["Si", 0.6667, 0.5, 0.1104], ["Si", 0.8333, 0.8333, 0.1104], ["Si", 0.6667, 1.0, 0.1104], ["Si", 0.8333, 0.3333, 0.1104], ["Si", 0.0, 0.6667, 0.1104], ["Si", 0.0, 0.1667, 0.1104], ["C", 0.1667, 0.6667, 0.1243], ["C", 0.3333, 0.0, 0.1243], ["C", 0.1667, 0.1667, 0.1243], ["C", 0.3333, 0.5, 0.1243], ["C", 0.5, 0.8333, 0.1243], ["C", 0.5, 0.3333, 0.1243], ["C", 0.6667, 0.6667, 0.1243], ["C", 0.8333, 0.0, 0.1243], ["C", 0.6667, 0.1667, 0.1243], ["C", 0.8333, 0.5, 0.1243], ["C", 0.0, 0.8333, 0.1243], ["C", 0.0, 0.3333, 0.1243], ["Si", 0.1667, 0.6667, 0.1657], ["Si", 0.3333, 0.0, 0.1657], ["Si", 0.1667, 0.1667, 0.1657], ["Si", 0.3333, 0.5, 0.1657], ["Si", 0.5, 0.8333, 0.1657], ["Si", 0.5, 0.3333, 0.1657], ["Si", 0.6667, 0.6667, 0.1657], ["Si", 0.8333, 0.0, 0.1657], ["Si", 0.6667, 0.1667, 0.1657], ["Si", 0.8333, 0.5, 0.1657], ["Si", 0.0, 0.8333, 0.1657], ["Si", 0.0, 0.3333, 0.1657], ["C", 1.0, 0.5, 0.1794], ["C", 0.1667, 0.8333, 0.1794], ["C", 0.0, 0.0, 0.1794], ["C", 0.1667, 0.3333, 0.1794], ["C", 0.3333, 0.6667, 0.1794], ["C", 0.3333, 0.1667, 0.1794], ["C", 0.5, 0.5, 0.1794], ["C", 0.6667, 0.8333, 0.1794], ["C", 0.5, 1.0, 0.1794], ["C", 0.6667, 0.3333, 0.1794], ["C", 0.8333, 0.6667, 0.1794], ["C", 0.8333, 0.1667, 0.1794], ["Si", 1.0, 0.5, 0.2209], ["Si", 0.1667, 0.8333, 0.2209], ["Si", 0.0, 0.0, 0.2209], ["Si", 0.1667, 0.3333, 0.2209], ["Si", 0.3333, 0.6667, 0.2209], ["Si", 0.3333, 0.1667, 0.2209], ["Si", 0.5, 0.5, 0.2209], ["Si", 0.6667, 0.8333, 0.2209], ["Si", 0.5, 1.0, 0.2209], ["Si", 0.6667, 0.3333, 0.2209], ["Si", 0.8333, 0.6667, 0.2209], ["Si", 0.8333, 0.1667, 0.2209], ["C", 0.1667, 0.6667, 0.2347], ["C", 0.3333, 0.0, 0.2347], ["C", 0.1667, 0.1667, 0.2347], ["C", 0.3333, 0.5, 0.2347], ["C", 0.5, 0.8333, 0.2347], ["C", 0.5, 0.3333, 0.2347], ["C", 0.6667, 0.6667, 0.2347], ["C", 0.8333, 0.0, 0.2347], ["C", 0.6667, 0.1667, 0.2347], ["C", 0.8333, 0.5, 0.2347], ["C", 0.0, 0.8333, 0.2347], ["C", 0.0, 0.3333, 0.2347], ["H", 0.1667, 0.6667, 0.2582], ["H", 0.3333, 0.0, 0.2582], ["H", 0.1667, 0.1667, 0.2582], ["H", 0.3333, 0.5, 0.2582], ["H", 0.5, 0.8333, 0.2582], ["H", 0.5, 0.3333, 0.2582], ["H", 0.6667, 0.6667, 0.2582], ["H", 0.8333, 0.0, 0.2582], ["H", 0.6667, 0.1667, 0.2582], ["H", 0.8333, 0.5, 0.2582], ["H", 0.0, 0.8333, 0.2582], ["H", 0.0, 0.3333, 0.2582], ["Ga", 0.4941, 0.6556, 0.662], ["O", 0.494, 0.8181, 0.6825], ["Ga", 0.1976, 0.3373, 0.6751], ["O", 0.3239, 0.6846, 0.9622], ["N", 0.9137, 0.1097, 0.8673], ["O", 0.8273, 0.658, 0.6376], ["O", 0.185, 0.3674, 0.8009], ["O", 0.3876, 0.8642, 0.7343], ["N", 0.8204, 0.4519, 0.6889], ["Ga", 0.1775, 0.3321, 0.7412], ["O", 0.9903, 0.8824, 0.6886], ["O", 0.8364, 0.6342, 0.8061], ["O", 0.3487, 0.2005, 0.7956], ["Ga", 0.1382, 0.9696, 0.9382], ["O", 0.347, 0.3299, 0.7408], ["O", 0.0622, 0.0672, 0.802], ["Ga", 0.3374, 0.5411, 0.7853], ["Ga", 0.6924, 0.4873, 0.6599], ["Ga", 0.4398, 0.3258, 0.873], ["O", 0.1769, 0.3303, 0.964], ["O", 0.8758, 0.3537, 0.7467], ["Ga", 0.8266, 0.8245, 0.9441], ["N", 0.5164, 0.5512, 0.7961], ["O", 0.8841, 0.2062, 0.8026], ["O", 0.114, 0.9941, 0.8603], ["O", 0.35, 0.6753, 0.6374], ["Ga", 0.0574, 0.5258, 0.7634], ["O", 0.484, 0.4804, 0.9626], ["N", 0.9508, 0.4057, 0.8567], ["Ga", 0.5915, 0.2255, 0.8359], ["O", 0.8148, 0.66, 0.9648], ["O", 0.9658, 0.8563, 0.9145], ["O", 0.5614, 0.7582, 0.7362], ["Sc", 0.5022, 0.3149, 0.7638], ["Ga", 0.8212, 0.5205, 0.7263], ["O", 0.9835, 0.3019, 0.9136], ["O", 0.5048, 0.0021, 0.9626], ["Ga", 0.5836, 0.7457, 0.8056], ["O", 0.8171, 0.1439, 0.6383], ["O", 0.6144, 0.4143, 0.8494], ["Ga", 0.9555, 0.7506, 0.7733], ["O", 0.169, 0.3348, 0.6368], ["Ga", 0.011, 0.1817, 0.9432], ["O", 0.5253, 0.1821, 0.7349], ["Ga", 0.0342, 0.3724, 0.8222], ["Ga", 0.476, 0.4331, 0.7096], ["O", 0.5321, 0.3235, 0.6837], ["O", 0.0117, 0.4969, 0.9674], ["N", 0.7662, 0.8864, 0.8147], ["N", 0.649, 0.3097, 0.7973], ["Ga", 0.1017, 0.155, 0.8776], ["Ga", 0.0402, 0.0084, 0.7211], ["Ga", 0.3237, 0.3113, 0.9413], ["Ga", 0.1601, 0.0085, 0.6637], ["Ga", 0.0201, 0.5078, 0.676], ["O", 0.2955, 0.0102, 0.9115], ["Ga", 0.6452, 0.4884, 0.9418], ["N", 0.9941, 0.005, 0.9613], ["O", 0.928, 0.6933, 0.8586], ["O", 0.0425, 0.3572, 0.6927], ["Ga", 0.3236, 0.8301, 0.662], ["O", 0.2734, 0.5679, 0.8921], ["N", 0.3251, 0.0009, 0.6821], ["Ga", 0.8432, 0.8172, 0.66], ["N", 0.1201, 0.8419, 0.8002], ["N", 0.7022, 0.1006, 0.6998], ["O", 0.3159, 0.1591, 0.6355], ["Ga", 0.7514, 0.2309, 0.778], ["O", 0.172, 0.8385, 0.6376], ["N", 0.0663, 0.5532, 0.805], ["O", 0.9981, 0.502, 0.6372], ["N", 0.1572, 0.8346, 0.9624], ["Ga", 0.5866, 0.9435, 0.7295], ["Ga", 0.2324, 0.2413, 0.8202], ["Ga", 0.6434, 0.4951, 0.8121], ["O", 0.6781, 0.8359, 0.639], ["O", 0.7005, 0.0481, 0.7624], ["Ga", 0.2726, 0.975, 0.8712], ["O", 0.1984, 0.0123, 0.7428], ["Ga", 0.4622, 0.1501, 0.6553], ["N", 0.0041, 0.157, 0.7386], ["O", 0.8539, 0.1885, 0.9638], ["N", 0.279, 0.8175, 0.8543], ["Ga", 0.706, 0.7147, 0.7295], ["O", 0.9952, 0.9775, 0.6372], ["N", 0.3693, 0.5099, 0.6914], ["O", 0.6977, 0.2267, 0.9074], ["O", 0.3313, 0.1624, 0.9632], ["O", 0.526, 0.5168, 0.6383], ["N", 0.6624, 0.8262, 0.9602], ["Ga", 0.3412, 0.6643, 0.715], ["Sc", 0.8792, 0.0231, 0.776], ["Ga", 0.0785, 0.4825, 0.8906], ["N", 0.6627, 0.3349, 0.9598], ["Ga", 0.8244, 0.2168, 0.8804], ["O", 0.1571, 0.1794, 0.9176], ["Ga", 0.2, 0.0238, 0.7836], ["O", 0.691, 0.6858, 0.6856], ["N", 0.0039, 0.5777, 0.9137], ["Ga", 0.6564, 0.0066, 0.6594], ["Ga", 0.907, 0.6729, 0.8994], ["O", 0.1959, 0.6666, 0.6888], ["N", 0.4975, 0.0017, 0.6388], ["Sc", 0.9636, 0.8655, 0.8325], ["O", 0.3934, 0.7226, 0.8031], ["Ga", 0.2297, 0.7507, 0.8159], ["Ga", 0.1297, 0.6674, 0.946], ["Sc", 0.8513, 0.3572, 0.9386], ["Ga", 0.345, 0.0043, 0.7221], ["N", 0.2288, 0.5281, 0.7493], ["Ga", 0.5057, 0.8344, 0.9452], ["O", 0.4886, 0.8787, 0.9078], ["O", 0.4319, 0.1504, 0.8598], ["Ga", 0.8948, 0.2178, 0.7161], ["O", 0.6751, 0.12, 0.848], ["N", 0.8815, 0.8506, 0.75], ["O", 0.4683, 0.3306, 0.914], ["O", 0.6473, 0.3227, 0.6362], ["N", 0.6455, 0.5108, 0.7366], ["O", 0.7183, 0.6083, 0.9108], ["Ga", 0.9326, 0.5565, 0.8349], ["Sc", 0.5044, 0.1428, 0.9297], ["Ga", 0.6552, 0.2563, 0.7021], ["Ga", 0.3572, 0.7549, 0.8825], ["Ga", 0.795, 0.0515, 0.8349], ["O", 0.1662, 0.16, 0.6888], ["O", 0.9882, 0.6389, 0.7464], ["N", 0.2669, 0.3061, 0.8582]]}, "definitions": "The barrier for holes is the channel's valence edge less the insulator's, and that for electrons is the insulator's conduction edge less the channel's. By our own rule, the glass's valence edge passes over one filled level for every 20 anions, which in oxides usually puts it 0.2 to 0.7 eV under the highest, and with nitrogen can put it further. Its conduction edge passes over up to as many empty levels that are spread over fewer than ten atoms.", "run_times": ["r²SCAN and HSE06 on the channel's crystal (8 atoms): 8 s on 16 vCPUs (Intel Xeon).", "melt, quench and vibrations of the glass with PET-MAD, 6 runs (129 atoms): 952 to 2,418 s each on 4 vCPUs (AMD EPYC, Intel Xeon).", "r²SCAN relaxation of the glass in the DFT code, 6 runs (129 atoms): 241 to 746 s each on 16 vCPUs (AMD EPYC, Intel Xeon).", "levels of the glass in the DFT code, once with HSE06 and twice with dielectric-dependent PBE0, 6 runs (129 atoms): 669 to 1,073 s each on 16 vCPUs (AMD EPYC, Intel Xeon).", "melt and quench of the insulator on the channel with PET-MAD, 10 runs (296 atoms): 931 to 2,031 s each on 16 vCPUs (AMD EPYC, Intel Xeon).", "r²SCAN relaxation of the stack in the DFT code, 10 runs (392 atoms): 174 to 614 s each on 16 vCPUs (AMD EPYC, Intel Xeon)."]}